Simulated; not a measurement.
{"series": "Ru(cymene)(tmm)* + O* → Ru(cymene)* + CH2C(CH2)CH2O* (tmm is trimethylenemethane, C4H6) (cymene is p-cymene, C10H14) on Ru(0001)", "what_changes": "the layer that covers the face", "about": "These values are gathered from the members' own records, and the series may have further members that aren't given here. A pair of members is compared in the methods that have both. The methods disagree on it if two put it in opposite orders, each by more than any stated margin, and it's otherwise too close to tell if one is within that margin. Signs are counted likewise. A percentage is null where the mean size is within the margin. Agreement between methods doesn't show that they're right.", "quantities": [{"quantity": "the top above the reactants, in eV", "methods_and_checks": ["Plane-wave PAW DFT. rev-vdW-DF2 made the structures and vibrations, from starts that learned potentials proposed, and r²SCAN+rVV10, optB88-vdW and RPBE are single points on those structures. optB88-vdW is close kin to rev-vdW-DF2, so their agreement shows little. RPBE has no dispersion, so it binds large fragments too weakly, to the slab and to each other. A star marks what is adsorbed. Energies are electronic, with no zero-point energy unless they say so. PET-MAD ran with D3 dispersion. A covered cell keeps its whole layer, and no barrier to getting through that is counted. Against 15 barriers of small molecules on Ru, Rh, Ir and NiAl, derived from measurements (three are those of functionals that match molecular beams, one of them RPBE), the mean absolute error was 0.41 eV (46% of the mean size) in rev-vdW-DF2, 0.50 (55%) in r²SCAN+rVV10, 0.35 (39%) in optB88-vdW and 0.16 (18%) in RPBE. On average rev-vdW-DF2 put the 7 from the gas 0.56 eV (77%) too low, the 5 splittings on the surface 0.29 eV (31%) too low and the 3 recombinations 0.28 eV (22%) too high. In rev-vdW-DF2, 29 differences between them of over 0.2 eV (0.87 on average) were 58% off, and 86% had the right sign. So rev-vdW-DF2 missed our pass mark (0.2 eV and 25%, with differences under 50% off and 85% right in sign). RPBE met it. Trends between faces are barely tested. No measured case had a halogen, a precursor or a large ligand, or was on Mo or a silicide. That check is of clean faces. Among spectators only two values were checked, water's binding among O on Ru and CO's barrier to burning among O on Rh (with 0.44 of a layer, against the measured 0.5), and the mean absolute error was 0.18 eV (20% of the mean size) in rev-vdW-DF2, 0.33 (37%) in r²SCAN+rVV10, 0.18 (21%) in optB88-vdW and 0.27 (30%) in RPBE. These are too few for a pass."], "members": [{"member": "O*, 8 in the cell, or 5.0 a nm²", "note": "The reactants are still whole on both sides of this saddle, so it only changes how they're bound. Its own record lists doubts.", "rev-vdW-DF2": 0.12, "r²SCAN+rVV10": 0.13, "optB88-vdW": 0.03, "RPBE": 0.09}, {"member": "O*, 12 in the cell, or 7.5 a nm²", "note": "On the lowest proposed path DFT couldn't converge this step's saddle, so the barrier is only an estimate, which may be too high or too low. Its own record lists doubts.", "rev-vdW-DF2": 0.72, "r²SCAN+rVV10": 0.73, "optB88-vdW": 0.67, "RPBE": 0.92}], "agreement": {"margin": 0.05, "all methods but RPBE": {"on_each_member's_sign": {"agree": 1, "disagree": 0, "too_close_to_tell": 1}, "on_each_pair's_order": {"agree": 1, "disagree": 0}}, "all methods": {"on_each_member's_sign": {"agree": 1, "disagree": 0, "too_close_to_tell": 1}, "on_each_pair's_order": {"agree": 1, "disagree": 0}}, "r²SCAN+rVV10 against rev-vdW-DF2": {"on_each_member's_sign": {"agree": 2, "disagree": 0}, "on_each_pair's_order": {"agree": 1, "disagree": 0}, "mean_difference": 0.01, "mean_absolute_difference_as_percent_of_the_mean_size": 2.4, "mean_absolute_difference_in_changes_between_members_as_percent_of_their_mean_size": 0.0}, "optB88-vdW against rev-vdW-DF2": {"on_each_member's_sign": {"agree": 1, "disagree": 0, "too_close_to_tell": 1}, "on_each_pair's_order": {"agree": 1, "disagree": 0}, "mean_difference": -0.07, "mean_absolute_difference_as_percent_of_the_mean_size": 16.7, "mean_absolute_difference_in_changes_between_members_as_percent_of_their_mean_size": 6.7}, "RPBE against rev-vdW-DF2": {"on_each_member's_sign": {"agree": 2, "disagree": 0}, "on_each_pair's_order": {"agree": 1, "disagree": 0}, "mean_difference": 0.085, "mean_absolute_difference_as_percent_of_the_mean_size": 27.4, "mean_absolute_difference_in_changes_between_members_as_percent_of_their_mean_size": 38.3}}}]}